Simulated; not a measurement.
{"film": "amorphous In–Ga–Zn oxide (In:Ga:Zn = 1:1:4)", "defect": "two H in an oxygen vacancy", "series": "Pairs of H in oxygen vacancies in amorphous In–Ga–Zn oxide (In:Ga:Zn = 1:1:4), from site to site", "method": "Plane-wave PAW DFT in our DFT code, at the one k-point (¼, ¼, ¼) and at the film's own fixed lattice. r²SCAN found the structures, with the middle of a smooth cutoff at 330 eV in the searches and then at 540 eV. HSE06, DD-PBE0 and HISS are single points at those structures, at 510 eV. DD-PBE0 has 1/ε∞ = 0.272 of exact exchange, by the film's calculated ε∞, and HISS is a double range-separated hybrid. An even number of electrons was relaxed without spin, and then tested for a lower magnetic state in r²SCAN, but in the hybrids only at saddles with a narrow gap. \"HSE06, relaxed\" is no single point, but has each structure converged again in HSE06. At each charge DFT relaxed starting structures about the site, and for a full shell that stayed there a learned potential proposed more. The lowest form at the site was taken, which needn't be the lowest in the cell. Where hops were searched, it then settled, step by step, into any lower minimum that it reaches with its electrons kept, either over less than 0.2 eV or, if that minimum is no hop away, by a way no higher than its lowest hop. Values are for the settled form unless they say otherwise. At charge 0 only forms with both H on metals were searched, and others may lie lower. At +2, which was searched less widely, the pair is H₂, or one H on metal with a hydroxyl near it. A formation energy has the Fermi level at the conduction edge, counts O from ½O₂ and H from ½H₂ at rest, and has Kumagai and Oba's correction for a charge's images. A level (q/q′) is the Fermi level at which those charges tie. Levels are counted from the same method's conduction edge in the perfect cell, with its atoms at rest, so a negative one is in the gap and a positive one in the band. That edge is at Γ, from a 2×2×2 mesh. Electrons that spread over more than a quarter of the atoms are the band's, and give no value. Atoms' shares and charges, lengths and harmonic wavenumbers are r²SCAN's. A free energy adds the ideal gas and three modes for each atom that comes or goes, and no other change in the film's vibrations or edges. To see whether the glass itself had relaxed, each full shell's form was undone, with any missing O put back in the best of up to 25 holes. A form one hop away wasn't, and may include such a gain. It's the end of one of the lowest few hops, and others may end lower. In, Ga and Zn count as bonded to O within 2.65, 2.35 and 2.5 Å, and to H within 2.45, 2.2 and 2.25. A bond to O is broken or made if it passes that by 0.15 Å on both sides. Coordinates are in Å from the O, the vacant site, the H or the middle of two H.", "film's_making": "The film is modelled by 6 cubic, periodic and stoichiometric cells of 156 atoms, with no surface and no hydrogen of their own. A learned potential cooled each from a melt, at 10 K/ps from 1,900 to 700 K, at no pressure. 2 more of this film's cells were dropped for beginning to crystallise. r²SCAN relaxed the cells to zero pressure, though a cube keeps a shear stress of about 1 GPa, and aged them: it put a vacancy (neutral, and +2) or a proton at each O, or a hydride beside each metal atom, relaxed, undid that and relaxed again, and kept any form that was over 0.04 eV lower with no O–O or metal–metal bond. A wider search can still find lower ones. A sputtered or ALD film isn't made so, and its structure may differ.", "known_errors": "At 34 sites r²SCAN's search was repeated with twice the effort and another seed. Of their 60 forms, 49 kept their energy within 0.05 eV. Seven came out lower, by up to 0.4 eV (about 30% of r²SCAN's gap), and four higher, by up to 0.75. Forms in five compositions were relaxed again in cells eight times as large, in r²SCAN at the lower cutoff and with no new search. Some bare vacancies then gave their electrons to the band, and fell by 0.4 to 1.5 eV (30% of r²SCAN's gap or more), so the small cell can hold forms that a film wouldn't. They were all three neutral ones whose filled level lay within 0.3 eV of the conduction edge, three of 13 from there to 0.7, and seven of nine at +1 within 0.6, but none of 13 deeper forms. With electrons kept at the defect, 39 levels moved by 0.05 eV (root mean square; 4% of that gap), and 81 formation energies by 0.06, but 20 others, in which more than five atoms move over 0.5 Å, by 0.18 (15%). At the same structures, 16 r²SCAN levels differed in VASP by 0.04 eV, and 40 formation energies by 0.07 (root mean squares; 3 and 5% of the gap). From each method's conduction edge, 29 levels lay on average 0.57 eV higher in r²SCAN than in the RPA with G₀W₀'s edge, and 0.40 higher in HSE06 (19 and 14% of G₀W₀'s gap). DD-PBE0's and HISS's differed from the RPA's by 2 and 5% of it (root mean squares), though their gaps are 17% wider.", "lab_check": "We found no measured thermodynamic level or formation energy of this defect in an amorphous film, so those and their trends with composition are unchecked. HSE06's gap of amorphous InGaZnO₄ is 21% under measured ones, and DD-PBE0's and HISS's are 8 to 9% over.", "cell": {"atoms": "In12 Ga12 Zn48 O84", "side_Å": 12.51, "film's_density_g/cm³": 5.7}, "site": "cell 6, site 118 (In2Zn2), an O that was chosen at random, apart from its cell's others", "that_O_in_the_perfect_film": {"its_metals_(and_how_many_O_each_has)": "Zn at 1.97 Å (4 O), Zn at 1.97 Å (5 O), In at 2.08 Å (5 O), In at 2.48 Å (6 O)", "Bader_charge_e": -1.29, "electron's_potential_energy_over_the_mean_at_O_eV": 0.34, "atoms_within_3.5_Å_xyz": "O 0.00 0.00 0.00; Zn -0.39 0.31 1.91; Zn -1.90 -0.05 -0.54; In 1.05 1.37 -1.16; In 1.56 -1.89 -0.36; O -1.62 -1.34 1.56; O 2.04 -0.54 -1.90; O 2.72 1.45 0.17; O -1.52 1.93 1.88; O -0.24 -2.99 -0.85; Ga -0.80 -2.87 0.94; O -1.91 -1.09 -2.22; Zn 2.73 0.23 1.77; O 0.92 -2.70 1.58; O -0.23 3.14 -1.00; O 1.20 0.81 3.01; O -2.49 1.48 -1.79"}, "cell's_gap_eV": {"r²SCAN": 1.17, "HSE06": 2.35, "DD-PBE0": 3.26, "HISS": 3.24, "HSE06, relaxed": 2.42}, "calculated_static_permittivity_in_the_correction": 12.2, "charges": [{"charge": "+2", "starting_structures": "31, of which 1 went to another place or bonding", "hydrogen_is": "one H on metal and a hydroxyl", "hydrogen": [{"nearest_O_Å": 2.51, "its_metals": "Zn at 1.78 Å (4 O), In at 1.92 Å (4 O), Zn at 2.00 Å (3 O)", "other_H_Å": 3.277, "Bader_charge_e": -0.47}, {"nearest_O_Å": 0.984, "next_O_Å": 1.71, "between_those_O_Å": 2.69, "nearest_O's_metals": "Zn at 2.07 Å (5 O), In at 2.25 Å (4 O), In at 2.27 Å (6 O)", "other_H_Å": 3.277, "Bader_charge_e": 0.61}], "from_the_chosen_site_Å": 1.23, "film's_change": {"furthest_move": "In by 0.93 Å", "move_over_0.5_Å": "1 In, 2 Zn and 2 O", "bonds_broken": "2 Zn–O", "bonds_made": "1 In–O and 1 Zn–O"}, "atoms_within_3.5_Å_xyz": "O 1.32 -0.41 -0.28; H -0.92 0.83 1.07; H 0.92 -0.83 -1.07; In 0.40 1.63 -0.07; O -2.34 -0.67 -1.05; Zn -2.58 0.39 0.59; O 0.08 1.63 -2.12; O -0.38 -2.65 0.43; In 1.62 -2.10 1.20; O 0.32 -1.54 -2.51; O 2.07 1.78 1.23; Ga -1.43 -1.82 -2.19; Zn 3.23 0.35 -0.03; Zn -0.96 0.72 3.07; O -2.05 -0.86 2.53; Zn 0.69 0.24 -3.31; Ga -1.18 -2.45 2.07", "H's_wavenumbers_cm⁻¹": [3307, 1358, 1073, 905, 883, 695], "formation_energy_eV": {"r²SCAN": 2.09, "HSE06": 2.37, "DD-PBE0": 3.15, "HISS": 3.28, "HSE06, relaxed": 2.43}, "of_which_the_images'_correction_in_r²SCAN_eV": 0.46, "to_add_for_a_free_energy_eV": {"for its O, against 0.2 bar of O₂": {"100 °C": -0.39}, "for its H, against 0.05 bar of H₂": {"100 °C": 0.74}, "note": "Those two gases can't be in equilibrium together. In H₂, water sets a far lower potential for O, which wasn't calculated."}}, {"charge": "+1", "starting_structures": "2, of which 1 gave electrons to the conduction band", "hydrogen_is": "two H on metals", "hydrogen": [{"nearest_O_Å": 2.134, "its_metals": "Zn at 1.80 Å (3 O), Zn at 1.87 Å (4 O)", "other_H_Å": 2.435, "Bader_charge_e": -0.2}, {"nearest_O_Å": 2.543, "its_metals": "Zn at 1.77 Å (4 O), In at 1.94 Å (4 O), Zn at 1.95 Å (3 O)", "other_H_Å": 2.435, "Bader_charge_e": -0.46}], "from_the_chosen_site_Å": 0.76, "film's_change": {"furthest_move": "Ga by 0.75 Å", "move_over_0.5_Å": "1 Ga", "bonds_broken": "1 Ga–O", "bonds_made": "1 Ga–O"}, "formation_energy_eV": {"r²SCAN": 4.7, "HSE06": 5.05, "DD-PBE0": 5.47, "HISS": 5.7}, "of_which_the_images'_correction_in_r²SCAN_eV": 0.12}, {"charge": "0", "starting_structures": "39", "hydrogen_is": "two H on metals", "hydrogen": [{"nearest_O_Å": 2.639, "its_metals": "Zn at 1.67 Å (3 O), Zn at 1.67 Å (3 O)", "other_H_Å": 2.489, "Bader_charge_e": -0.45}, {"nearest_O_Å": 2.624, "its_metals": "Zn at 1.68 Å (4 O), In at 1.89 Å (4 O)", "other_H_Å": 2.489, "Bader_charge_e": -0.45}], "from_the_chosen_site_Å": 0.78, "film's_change": {"furthest_move": "O by 1.16 Å", "move_over_0.5_Å": "2 O and 1 Ga", "bonds_broken": "1 Ga–O and 1 Zn–O", "bonds_made": "1 Ga–O and 2 Zn–O"}, "H's_wavenumbers_cm⁻¹": [1660, 1519, 988, 936, 637, 542], "formation_energy_eV": {"r²SCAN": 3.46, "HSE06": 3.32, "DD-PBE0": 3.31, "HISS": 3.44, "HSE06, relaxed": 3.32}, "to_add_for_a_free_energy_eV": {"for its O, against 0.2 bar of O₂": {"100 °C": -0.39}, "for its H, against 0.05 bar of H₂": {"100 °C": 0.62}, "note": "Those two gases can't be in equilibrium together. In H₂, water sets a far lower potential for O, which wasn't calculated."}}], "level_(+2/0)_from_the_conduction_edge_eV": {"r²SCAN": 0.68, "HSE06": 0.47, "DD-PBE0": 0.08, "HISS": 0.08, "HSE06, relaxed": 0.45}, "stable_charge_at_the_conduction_edge,_before_any_hop": {"r²SCAN": "+2", "HSE06": "+2", "DD-PBE0": "+2", "HISS": "+2", "HSE06, relaxed": "+2"}, "those_methods_agree_on_it": true, "formation_energy_of_this_site's_vacancy_with_no_H,_before_any_settling_elsewhere,_by_charge_eV": {"+2": {"r²SCAN": 2.92, "HSE06": 3.19, "DD-PBE0": 3.99, "HISS": 4.12, "HSE06, relaxed": 3.23}, "0": {"r²SCAN": 3.16, "HSE06": 2.86, "DD-PBE0": 2.89, "HISS": 3.13, "HSE06, relaxed": 2.86}}, "energy_of_filling_it_from_H₂,_for_each_H,_with_electrons_at_the_conduction_edge_eV": {"from charge 0 to 0": {"r²SCAN": 0.15, "HSE06": 0.23, "DD-PBE0": 0.21, "HISS": 0.16, "HSE06, relaxed": 0.23}, "from charge +2 to 0": {"r²SCAN": 0.27, "HSE06": 0.07, "DD-PBE0": -0.34, "HISS": -0.34, "HSE06, relaxed": 0.04}}, "notes": ["At charge +1, in relaxed HSE06, the electrons lie in the conduction band, so there is no value.", "At charge +1, the program warns of gap_may_close in relaxed HSE06.", "At charge +1, relaxing in HSE06 led to another structure, with a move of 1.4 Å, so that has no value."], "note_on_the_runs": "A run of rough relaxations has up to four, with the time of all and the steps of the longest.", "run_times": ["rough r²SCAN relaxations of a search, in our DFT code, 28 runs (156 to 157 atoms): 84 to 599 s each on 8 vCPUs (AMD EPYC, Intel Xeon).", "relaxations with a learned potential, and not DFT, 2 runs (157 atoms): 7 s each on one shared H100.", "r²SCAN relaxation and single point, in our DFT code, 3 runs (157 atoms): 197 to 421 s each on 8 vCPUs (AMD EPYC).", "single points in HSE06, DD-PBE0, HISS, with the search for lower states, in our DFT code, 4 runs (156 to 157 atoms): 43 to 130 s each on one H200.", "HSE06 relaxation and single point, in our DFT code, 4 runs (156 to 157 atoms): 20 to 78 s each on one H200.", "r²SCAN force constants by finite differences, in our DFT code, 3 runs (156 to 157 atoms): 232 to 606 s each on 8 vCPUs (AMD EPYC).", "the molecule O₂ in each method, in our DFT code (2 atoms): 50 s on one H200.", "the molecule H₂ in each method, in our DFT code (2 atoms): 51 s on one H200.", "rough r²SCAN relaxations of a search, in our DFT code (156 atoms): 109 s on 4 vCPUs (Intel Xeon).", "r²SCAN relaxation and single point, in our DFT code (156 atoms): 14 s on one H200.", "single points in r²SCAN, HSE06, DD-PBE0, HISS, with the search for lower states, in our DFT code (156 atoms): 92 s on one H200.", "single points in HSE06, with the search for lower states, in our DFT code (156 atoms): 33 s on one H200."]}